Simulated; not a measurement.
{"formula": "Na4DySc3Te8", "space_group": "R-3m", "property": "relaxed structure and formation energy", "method": {"name": "r²SCAN+rVV10", "program": "our DFT code"}, "notes": ["A learned potential took the relaxation's first steps, and DFT finished it. No distortion of lower symmetry was looked for, except any that an order of spins or orbitals brings, so the crystal may be unstable against one.", "The values with spin–orbit coupling rest on a further run, with no atom moved. All the others leave it out. In our tests on six compounds, our DFT code and VASP differed by 0.01 eV per atom on average in the coupling's effect on the formation energy.", "The hull is built from a list of measured and predicted phases of these elements, in the same method. Most of those were relaxed by a learned potential and then loosely by DFT, which in a few left the potential's cell as it was.", "A label such as Na1 counts that element's sites, in the structure's order.", "The formation energy is relative to bcc Na, hcp Dy (taken without spin, though weak 5d moments would lower that metal by about 20 meV per atom in r²SCAN with 4f frozen), hcp Sc (ferromagnetic in r²SCAN+rVV10, unlike the real metal; the moments lower that metal by about 40 meV per Sc atom) and trigonal Te.", "Our list of phases has no other structure of this formula, so none was compared.", "Dy is calculated as trivalent, with its 4f electrons held in the core, so their moment and levels are left out. Its PAW file is pslibrary's, regenerated with an added f projector that was set by agreement with VASP.", "Holding 4f in the core leaves false steps in formation energy from one lanthanide to the next. The energy above the hull mostly cancels these steps. A frozen 4f shell overstates the lanthanides' contraction. In our r²SCAN tests against measured cells, insulators' volumes were typically 2% too large with Pr or Nd and 1 to 2% too small with Dy to Tm, against 0.5% too large with Y, La or Lu.", "Without spin–orbit coupling, a narrow gap in r²SCAN+rVV10 of a compound of Sb, Te, Hg or Tl can be too wide as well as too narrow.", "With spin–orbit coupling a gap in r²SCAN+rVV10 is usually too narrow, so it needn't be nearer the real one than the gap without.", "Its values with spin–orbit coupling are our DFT code's without it, plus the changes that VASP finds in r²SCAN, since our DFT code can't add it with our PAW files that hold 4f electrons in the core."], "caution": "Some of these results are doubtful; see the notes after them.", "values": {"formation_energy_eV_per_atom": -1.443, "energy_above_hull_meV_per_atom": 6, "band_gap_eV": 1.04, "density_g_per_cm3": 5.03, "volume_Å3_per_atom": 29.08, "magnetic_order_without_4f_moments": "none", "formation_energy_with_spin_orbit_eV_per_atom": -1.431, "band_gap_with_spin_orbit_eV": 0.74, "dimensions_of_bonding": 3, "is_polar": false, "nearest_neighbours_Å": {"Sc–Te": 2.95, "Dy–Te": 3.04, "Na–Te": 3.13}, "neighbours": {"Na1": "6 Te at 3.13 Å [NaTe₆ octahedron, angles 83 to 97°]", "Na2": "6 Te at 3.21 Å [NaTe₆ octahedron, angles 83 to 97°]", "Dy": "6 Te at 3.04 Å [DyTe₆ octahedron]", "Sc": "6 Te (4 at 2.95 and 2 at 2.96 Å) [ScTe₆ octahedron]", "Te1": "3 Sc at 2.96 Å and 3 Na at 3.21 Å", "Te2": "2 Sc at 2.95 Å, 1 Dy at 3.04 Å and 3 Na (1 at 3.13 and 2 at 3.21 Å)"}, "lowest_mixture_of_other_formulas": [{"formula": "NaScTe2", "space_group": "R-3m", "share_of_atoms": 0.75, "formation_energy_eV_per_atom": -1.409, "structure_is_by_analogy": true}, {"formula": "NaDyTe2", "space_group": "R-3m", "share_of_atoms": 0.25, "formation_energy_eV_per_atom": -1.569, "structure_is_by_analogy": true}], "energy_above_that_mixture_meV_per_atom": 6}, "structure": {"cell": {"a": 8.517, "c": 22.224}, "sites": [["Na", "3a", 0, 0, 0], ["Na", "9e", 0.5, 0, 0], ["Dy", "3b", 0, 0, 0.5], ["Sc", "9d", 0.5, 0, 0.5], ["Te", "6c", 0, 0, 0.2405], ["Te", "18h", 0.162, 0.838, 0.0908]], "relaxed_in": "r²SCAN+rVV10", "before_relaxation": {"source": "a calculated one from the Alexandria database", "space_group": "R-3m", "cell": {"a": 8.578, "c": 22.618}, "sites": [["Na", "3a", 0, 0, 0], ["Na", "9e", 0.5, 0, 0], ["Dy", "3b", 0, 0, 0.5], ["Sc", "9d", 0.5, 0, 0.5], ["Te", "6c", 0, 0, 0.2395], ["Te", "18h", 0.1617, 0.8383, 0.0918]]}}, "notes_on_the_results": {"notes": ["Through its 6 Te, Na1 shares edges with 6 Na and 6 Sc, and corners with 6 Dy. Through its 6 Te, Na2 shares edges with 6 Na, 2 Dy and 4 Sc, and corners with 6 Sc. Through its 6 Te, Dy shares edges with 6 Na and 6 Sc, and corners with 6 Na. Through its 6 Te, Sc shares edges with 6 Na, 2 Dy and 4 Sc, and corners with 6 Na.", "No moments survive from a start with parallel spins.", "Whether the band gap is direct is left open, since the calculated cell is nearly 4 copies of a smaller one, whose bands it folds together.", "In VASP's r²SCAN, the gap with spin–orbit coupling is 0.75 eV, against 1.05 eV without it. Its band edges weren't searched for again with spin–orbit coupling, so its gap with that may be too wide."], "on_the_method": {"known_error": "On compounds with a large volume per atom in our tests, it missed measured formation enthalpies by 0.06 eV per atom and volumes by 1.7% on average. Its competing phases and elements may have used any of our builds. Put on one zero, their energies agreed within 0.13 meV per atom in nine of ten, but about one magnetic run in fifty ended in another state."}}, "run_times": {"relaxation_and_ground_state": ["The learned potential PET-OMat, first guess at the structure, which DFT may not use (16 atoms): 6 s on 4 vCPUs (Intel Xeon).", "Our DFT code, r²SCAN+rVV10 single point (16 atoms, 25 k-points, spin-polarised): 9 s on 4 vCPUs (AMD EPYC).", "Our DFT code, r²SCAN+rVV10 single point (16 atoms, 108 k-points): 7 s on 16 vCPUs (AMD EPYC).", "Our DFT code, r²SCAN+rVV10 relaxation (16 atoms, 25 k-points, 5 steps): 9 s on 16 vCPUs (Intel Xeon).", "Our DFT code, r²SCAN+rVV10 single point with band energies (16 atoms, 25 k-points, bands at 35 k-points): 20 s on 16 vCPUs (Intel Xeon).", "Our DFT code, r²SCAN+rVV10 single point with band energies (16 atoms, 25 k-points, bands at 3 k-points): 7 s on 4 vCPUs (AMD EPYC)."]}}